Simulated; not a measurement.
{"formula": "Zr5GaSn3", "space_group": "P6_3/mcm", "property": "shifts of the vibrations at Γ with pressure", "method": {"name": "harmonic modes at Γ, from force constants by perturbation theory in r²SCAN, in cells with 2% less and more volume, with the shape and atoms relaxed", "program": "The DFT code, with our own scripts for the modes and their slopes", "known_error": "In our only test on a metal, Sb, the slope was nearly twice the measured one, while in 14 insulators without moments, half of 62 measured slopes, all under 10 cm⁻¹ per GPa, were met within 0.4."}, "notes": ["A Grüneisen parameter is −d ln ν/d ln V, and a slope is that times the frequency over the bulk modulus, both at zero pressure and 0 K.", "In our tests, two codes' Grüneisen parameters differed by up to 0.15 for lines above 170 cm⁻¹, and mostly by up to 0.4 for those from 90 to 150, and none under 90 was compared. For a line near 90 cm⁻¹ that pressure softens fast, they were −5.9 and −4.4.", "In our tests on 20 non-magnetic metals in r²SCAN, 1.5 times the k-points along each axis changed the highest line's Grüneisen parameter by 3% or less in 18, and by 10 and 14% in the other two.", "The k-points can move a metal's low modes far: in our tests a denser mesh raised one by half in one metal, and made a large imaginary one real in another.", "The values leave out spin–orbit coupling."], "caution": "Some of these results are doubtful; see the notes after them.", "structure": {"cell": {"a": 8.697, "c": 5.892}, "sites": [["Zr", "4d", "1/3", "2/3", 0], ["Zr", "6g", 0.2647, 0, 0.25], ["Ga", "2b", 0, 0, 0], ["Sn", "6g", 0.6111, 0, 0.25]], "relaxed_in": "r²SCAN", "starting_structure": "a measured one from the Crystallography Open Database"}, "values": {"highest_mode_slope_cm-1_per_GPa": 3.0, "highest_mode_gruneisen_parameter": 1.4, "least_gruneisen_parameter_of_modes_from_50_cm-1": 0.6, "modes": [{"frequency_cm-1": 71, "symmetry": "B1u", "allowed_in": "neither Raman nor infrared", "gruneisen_parameter": 1.4, "slope_cm-1_per_GPa": 0.8, "kinetic_energy_and_motion": "Zr 47%, Ga 28%, Sn 25%"}, {"frequency_cm-1": 77, "symmetry": "E1g", "allowed_in": "Raman", "gruneisen_parameter": 0.8, "slope_cm-1_per_GPa": 0.6, "kinetic_energy_and_motion": "Sn 64%, Zr 36%"}, {"frequency_cm-1": 78, "symmetry": "E2u", "allowed_in": "neither Raman nor infrared", "gruneisen_parameter": 0.9, "slope_cm-1_per_GPa": 0.7, "kinetic_energy_and_motion": "Sn 47%, Zr 44%"}, {"frequency_cm-1": 94, "symmetry": "E2g", "allowed_in": "Raman", "gruneisen_parameter": 1.5, "slope_cm-1_per_GPa": 1.2, "kinetic_energy_and_motion": "Sn 57%, Zr 43%"}, {"frequency_cm-1": 101, "symmetry": "E1u", "allowed_in": "infrared", "gruneisen_parameter": 1.6, "slope_cm-1_per_GPa": 1.4, "kinetic_energy_and_motion": "Zr 46%, Sn 28%, Ga 26%"}, {"frequency_cm-1": 106, "symmetry": "A2g", "allowed_in": "neither Raman nor infrared", "gruneisen_parameter": 1.4, "slope_cm-1_per_GPa": 1.3, "kinetic_energy_and_motion": "Sn 57%, Zr 43%"}, {"frequency_cm-1": 107, "symmetry": "B2g", "allowed_in": "neither Raman nor infrared", "gruneisen_parameter": 0.6, "slope_cm-1_per_GPa": 0.6, "kinetic_energy_and_motion": "Sn 68%, Zr 32%"}, {"frequency_cm-1": 122, "symmetry": "B2u", "allowed_in": "neither Raman nor infrared", "gruneisen_parameter": 1.3, "slope_cm-1_per_GPa": 1.4, "kinetic_energy_and_motion": "Sn 57%, Zr 43%"}, {"frequency_cm-1": 127, "symmetry": "E2g", "allowed_in": "Raman", "gruneisen_parameter": 1.6, "slope_cm-1_per_GPa": 1.8, "kinetic_energy_and_motion": "Sn 52%, Zr 48%"}, {"frequency_cm-1": 128, "symmetry": "A2u", "allowed_in": "infrared", "gruneisen_parameter": 1.9, "slope_cm-1_per_GPa": 2.2, "kinetic_energy_and_motion": "Zr 48%, Ga 31%, Sn 21%"}, {"frequency_cm-1": 129, "symmetry": "E1u", "allowed_in": "infrared", "gruneisen_parameter": 1.6, "slope_cm-1_per_GPa": 1.8, "kinetic_energy_and_motion": "Zr 52%, Sn 39%"}, {"frequency_cm-1": 132, "symmetry": "A1g", "allowed_in": "Raman", "gruneisen_parameter": 1.3, "slope_cm-1_per_GPa": 1.5, "kinetic_energy_and_motion": "Sn 79%, Zr 21%"}, {"frequency_cm-1": 135, "symmetry": "B1g", "allowed_in": "neither Raman nor infrared", "gruneisen_parameter": 1.5, "slope_cm-1_per_GPa": 1.8, "kinetic_energy_and_motion": "Zr 100%"}, {"frequency_cm-1": 136, "symmetry": "E2u", "allowed_in": "neither Raman nor infrared", "gruneisen_parameter": 2.2, "slope_cm-1_per_GPa": 2.6, "kinetic_energy_and_motion": "Sn 49%, Zr 33%, Ga 18%"}, {"frequency_cm-1": 150, "symmetry": "A2u", "allowed_in": "infrared", "gruneisen_parameter": 1.7, "slope_cm-1_per_GPa": 2.2, "kinetic_energy_and_motion": "Zr 62%, Sn 38%"}, {"frequency_cm-1": 153, "symmetry": "B1u", "allowed_in": "neither Raman nor infrared", "gruneisen_parameter": 1.6, "slope_cm-1_per_GPa": 2.1, "kinetic_energy_and_motion": "Sn 69%, Ga 26%"}, {"frequency_cm-1": 156, "symmetry": "E1g", "allowed_in": "Raman", "gruneisen_parameter": 1.6, "slope_cm-1_per_GPa": 2.2, "kinetic_energy_and_motion": "Zr 100%"}, {"frequency_cm-1": 161, "symmetry": "B2g", "allowed_in": "neither Raman nor infrared", "gruneisen_parameter": 2.3, "slope_cm-1_per_GPa": 3.2, "kinetic_energy_and_motion": "Zr 68%, Sn 32%"}, {"frequency_cm-1": 167, "symmetry": "E2u", "allowed_in": "neither Raman nor infrared", "gruneisen_parameter": 1.5, "slope_cm-1_per_GPa": 2.2, "kinetic_energy_and_motion": "Zr 98%"}, {"frequency_cm-1": 170, "symmetry": "E2g", "allowed_in": "Raman", "gruneisen_parameter": 1.99, "slope_cm-1_per_GPa": 3.0, "kinetic_energy_and_motion": "Zr 69%, Sn 31%"}, {"frequency_cm-1": 176, "symmetry": "E2g", "allowed_in": "Raman", "gruneisen_parameter": 1.55, "slope_cm-1_per_GPa": 2.4, "kinetic_energy_and_motion": "Zr 72%, Sn 28%"}, {"frequency_cm-1": 179, "symmetry": "E1g", "allowed_in": "Raman", "gruneisen_parameter": 2.04, "slope_cm-1_per_GPa": 3.2, "kinetic_energy_and_motion": "Zr 65%, Sn 35%"}, {"frequency_cm-1": 179, "symmetry": "A2g", "allowed_in": "neither Raman nor infrared", "gruneisen_parameter": 1.68, "slope_cm-1_per_GPa": 2.6, "kinetic_energy_and_motion": "Zr 68%, Sn 32%"}, {"frequency_cm-1": 182, "symmetry": "E1u", "allowed_in": "infrared", "gruneisen_parameter": 1.86, "slope_cm-1_per_GPa": 3.0, "kinetic_energy_and_motion": "Zr 56%, Sn 41%"}, {"frequency_cm-1": 190, "symmetry": "B2u", "allowed_in": "neither Raman nor infrared", "gruneisen_parameter": 1.95, "slope_cm-1_per_GPa": 3.2, "kinetic_energy_and_motion": "Zr 57%, Sn 43%"}, {"frequency_cm-1": 192, "symmetry": "E1u", "allowed_in": "infrared", "gruneisen_parameter": 1.75, "slope_cm-1_per_GPa": 2.9, "kinetic_energy_and_motion": "Sn 52%, Zr 48%"}, {"frequency_cm-1": 199, "symmetry": "E2g", "allowed_in": "Raman", "gruneisen_parameter": 1.85, "slope_cm-1_per_GPa": 3.2, "kinetic_energy_and_motion": "Zr 68%, Sn 32%"}, {"frequency_cm-1": 201, "symmetry": "A2u", "allowed_in": "infrared", "gruneisen_parameter": 1.29, "slope_cm-1_per_GPa": 2.3, "kinetic_energy_and_motion": "Ga 61%, Zr 38%"}, {"frequency_cm-1": 202, "symmetry": "A1g", "allowed_in": "Raman", "gruneisen_parameter": 1.78, "slope_cm-1_per_GPa": 3.1, "kinetic_energy_and_motion": "Zr 79%, Sn 21%"}, {"frequency_cm-1": 211, "symmetry": "E2u", "allowed_in": "neither Raman nor infrared", "gruneisen_parameter": 1.38, "slope_cm-1_per_GPa": 2.5, "kinetic_energy_and_motion": "Ga 73%, Zr 26%"}, {"frequency_cm-1": 237, "symmetry": "B1u", "allowed_in": "neither Raman nor infrared", "gruneisen_parameter": 1.64, "slope_cm-1_per_GPa": 3.4, "kinetic_energy_and_motion": "Zr 87%"}, {"frequency_cm-1": 242, "symmetry": "A2g", "allowed_in": "neither Raman nor infrared", "gruneisen_parameter": 1.58, "slope_cm-1_per_GPa": 3.4, "kinetic_energy_and_motion": "Zr 89%"}, {"frequency_cm-1": 243, "symmetry": "E1u", "allowed_in": "infrared", "gruneisen_parameter": 1.34, "slope_cm-1_per_GPa": 2.9, "kinetic_energy_and_motion": "Ga 54%, Zr 46%"}, {"frequency_cm-1": 247, "symmetry": "B1u", "allowed_in": "neither Raman nor infrared", "gruneisen_parameter": 1.4, "slope_cm-1_per_GPa": 3.0, "kinetic_energy_and_motion": "Zr 61%, Ga 37%"}], "bulk_modulus_GPa": 114, "percent_change_of_axes_for_1_percent_of_volume": {"a": 0.32, "c": 0.37}}, "ground_state": {"method": "r²SCAN", "program": "dft", "energy_above_hull_meV_per_atom": 0, "magnetic_order": "none"}, "notes_on_the_results": {"notes": ["If it's really a metal, free electrons largely hide the infrared lines.", "A separate calculation of its harmonic spectrum, by frozen waves, found no imaginary mode at its own wavevectors."]}, "run_times": {"this_property": ["r²SCAN relaxation in a fixed cell, 5 runs (18 atoms, 324 k-points): from 18 s (2 steps) to 23 s (3 steps) on 16 vCPUs (AMD EPYC), summing to 1.7 min.", "r²SCAN DFPT Γ-point phonons with their ground state, 3 runs (18 atoms, 324 k-points): 31 min each on 16 vCPUs (AMD EPYC), summing to 93 min.", "Together these used 25 vCPU-hours."]}}